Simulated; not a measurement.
{"formula": "HgCd2Te3", "space_group": "Cmc2_1", "property": "phonon spectrum", "method": {"name": "harmonic phonons by finite displacements in r²SCAN+rVV10", "program": "The DFT code for the forces and phonopy 4.13 for the interpolation, with our own scripts for the force constants and sums", "known_error": "In our tests of r²SCAN on insulators without moments, the highest optical frequency at Γ, without any longitudinal shift, was typically 1.3% from the measured one (91 crystals) and the entropy at 298 K 1.2% (62), with nine in ten within about 6 and 4%, but one soft polar mode was 30% too low."}, "notes": ["The force constants are from frozen waves at 6 distinct wavevectors, on a superlattice that is at least 15 Å across.", "The LO–TO splitting is from Born charges and ε∞ found by perturbation theory with r²SCAN.", "The optical frequencies at Γ are without the shift of the longitudinal modes.", "The sums over the modes are given whether or not the crystal survives to each temperature, and leave out anharmonicity and thermal expansion.", "An instability between the calculated wavevectors could be missed, as could a weak one to a uniform strain.", "The Debye temperature is that of a Debye spectrum with the same mean frequency, and can lie far from the usual one, which rests on the sound waves.", "The dispersion's lines are in the reciprocal axes of the conventional cell, and run from Γ up to the wave that doubles the primitive cell. A point with * is interpolated, which is least sure for the lowest branches, and can make a real mode imaginary. At ζ = 0 the longitudinal modes have their shift for that direction.", "Wavevectors q are in the reciprocal axes of the conventional cell.", "The values leave out spin–orbit coupling.", "The remaining notes are on the crystal's structure and ground state.", "The ground state's two gaps alone don't show whether spin–orbit coupling has inverted the bands.", "Without spin–orbit coupling, a narrow gap in r²SCAN+rVV10 of a compound of Sb, Te, Hg or Tl can be too wide as well as too narrow.", "With spin–orbit coupling a gap in r²SCAN+rVV10 is usually too narrow, unless the bands are inverted, so it needn't be nearer the real one than the gap without."], "structure": {"cell": {"a": 13.802, "b": 7.971, "c": 7.563}, "sites": [["Hg", "4a", 0, 0.1668, 0], ["Cd", "8b", 0.1669, 0.3333, 0.4988], ["Te", "4a", 0, 0.167, 0.374], ["Te", "8b", 0.1669, 0.3338, 0.8723]], "relaxed_in": "r²SCAN+rVV10", "starting_structure": "a calculated one from the Open Quantum Materials Database"}, "values": {"has_imaginary_modes": false, "highest_frequency_cm-1": 161, "optical_frequencies_at_gamma_cm-1": [20, 21, 32, 32, 34, 38, 40, 40, 44, 44, 91, 94, 97, 97, 102, 122, 122, 123, 123, 125, 133, 136, 136, 137, 139, 147, 147, 150, 150, 150, 151, 154, 154], "highest_longitudinal_frequency_at_gamma_cm-1": 161, "frequencies_at_zone_boundary_cm-1": {"q = (0, 0, 1/2)": [19, 19, 20, 20, 22, 22, 27, 27, 40, 40, 41, 41, 68, 68, 101, 101, 104, 104, 127, 127, 127, 127, 128, 128, 136, 136, 139, 139, 146, 146, 152, 152, 152, 152, 155, 155], "q = (1/2, 1/2, 0)": [20, 21, 25, 25, 27, 27, 33, 34, 36, 38, 43, 44, 62, 65, 89, 97, 101, 107, 124, 124, 125, 126, 128, 130, 135, 140, 141, 144, 146, 147, 148, 151, 153, 154, 154, 155], "q = (1, 0, 0)": [21, 23, 23, 24, 25, 30, 32, 34, 37, 40, 40, 45, 62, 66, 86, 99, 102, 106, 122, 124, 125, 127, 128, 128, 139, 139, 141, 144, 145, 146, 147, 153, 153, 153, 154, 155], "q = (1, 0, 1/2)": [22, 22, 24, 24, 30, 30, 35, 35, 35, 35, 38, 38, 83, 83, 84, 84, 103, 103, 127, 127, 127, 127, 132, 132, 142, 142, 144, 144, 146, 146, 147, 147, 151, 151, 151, 151], "q = (1/2, 1/2, 1/2)": [22, 22, 25, 25, 28, 28, 34, 34, 36, 36, 38, 38, 80, 80, 87, 87, 102, 102, 127, 127, 128, 128, 130, 130, 141, 141, 144, 144, 146, 146, 148, 148, 150, 150, 151, 151]}, "dispersion_cm-1": {"(ζ, 0, 0)": {"ζ = 0": [0, 0, 0, 20, 21, 32, 32, 35, 38, 40, 40, 44, 44, 91, 94, 97, 98, 102, 122, 122, 123, 125, 125, 133, 136, 137, 139, 147, 147, 148, 149, 150, 151, 151, 154, 161], "ζ = 1/2*": [14, 18, 23, 27, 28, 31, 32, 35, 35, 36, 38, 43, 44, 84, 87, 96, 104, 106, 121, 122, 125, 125, 128, 129, 138, 139, 142, 144, 145, 148, 148, 151, 152, 153, 153, 158], "ζ = 1": [21, 23, 23, 24, 25, 30, 32, 34, 37, 40, 40, 45, 62, 66, 86, 99, 102, 106, 122, 124, 125, 127, 128, 128, 139, 139, 141, 144, 145, 146, 147, 153, 153, 153, 154, 155]}, "(0, ζ, 0)": {"ζ = 0": [0, 0, 0, 20, 21, 32, 32, 34, 38, 40, 41, 44, 44, 91, 94, 97, 97, 102, 122, 123, 123, 124, 125, 136, 136, 137, 137, 145, 147, 148, 149, 150, 151, 154, 154, 160], "ζ = 1/2*": [19, 21, 22, 22, 26, 30, 32, 34, 36, 37, 43, 45, 58, 78, 80, 97, 104, 106, 123, 125, 125, 126, 127, 129, 134, 140, 141, 143, 146, 148, 150, 151, 151, 154, 155, 155], "ζ = 1": [21, 23, 23, 24, 25, 30, 32, 34, 37, 40, 40, 45, 62, 66, 86, 99, 102, 106, 122, 124, 125, 127, 128, 128, 139, 139, 141, 144, 145, 146, 147, 153, 153, 153, 154, 155]}, "(0, 0, ζ)": {"ζ = 0": [0, 0, 0, 20, 21, 32, 33, 34, 38, 40, 40, 44, 44, 91, 95, 97, 97, 102, 122, 122, 123, 123, 133, 134, 136, 136, 139, 139, 147, 149, 150, 150, 151, 154, 154, 161], "ζ = 1/4*": [13, 13, 20, 21, 27, 27, 33, 35, 37, 39, 40, 41, 42, 88, 98, 100, 101, 101, 123, 124, 124, 124, 131, 132, 136, 136, 139, 139, 148, 148, 150, 151, 151, 153, 154, 159], "ζ = 1/2": [19, 19, 20, 20, 22, 22, 27, 27, 40, 40, 41, 41, 68, 68, 101, 101, 104, 104, 127, 127, 127, 127, 128, 128, 136, 136, 139, 139, 146, 146, 152, 152, 152, 152, 155, 155]}}, "density_of_states": {"bin_width_cm-1": 10, "percent_of_modes": [0, 2, 13, 14, 4, 1, 1, 2, 3, 4, 5, 0, 14, 6, 17, 12, 0]}, "mean_frequency_cm-1": 95, "mean_frequency_by_element_cm-1": {"Hg": 58, "Cd": 94, "Te": 108}, "debye_temperature_of_the_mean_frequency_K": 182, "widest_gap_cm-1": 14, "branch_groups": [{"branches": 18, "range_cm-1": [0, 107], "kinetic_energy_percent": {"Cd": 38, "Te": 35, "Hg": 28}}, {"branches": 18, "range_cm-1": [121, 161], "kinetic_energy_percent": {"Te": 65, "Cd": 29}}], "zero_point_energy_meV_per_atom": 17.7, "vibrational_free_energy_meV_per_atom": {"50 K": 15, "100 K": 5, "200 K": -30, "298 K": -76, "600 K": -262, "1000 K": -570}, "vibrational_entropy_J_per_K_mol_atoms": {"50 K": 12.5, "100 K": 24.8, "200 K": 40.4, "298 K": 50.0, "600 K": 67.3, "1000 K": 80.0}, "isochoric_heat_capacity_J_per_K_mol_atoms": {"50 K": 14.0, "100 K": 20.8, "200 K": 23.8, "298 K": 24.4, "600 K": 24.8, "1000 K": 24.9}, "isochoric_specific_heat_at_298_K_J_per_g_K": 0.181, "mean_on_site_force_constant_N_per_m": {"Hg": 62, "Cd": 76, "Te": 104}, "rms_displacement_along_one_axis_at_298_K_Å": {"Hg": 0.2, "Cd": 0.168, "Te": 0.146}, "rms_displacement_along_one_axis_at_0_K_Å": {"Hg": 0.049, "Cd": 0.05, "Te": 0.043}, "rms_displacement_by_axis_at_298_K_Å": {"Hg": {"a": 0.196, "b": 0.199, "c": 0.204}, "Cd": {"a": 0.166, "b": 0.167, "c": 0.169}, "Te": {"a": 0.144, "b": 0.145, "c": 0.149}}}, "ground_state": {"method": "r²SCAN+rVV10", "program": "dft", "energy_above_hull_meV_per_atom": 8, "magnetic_order": "none"}, "notes_on_the_results": {"notes": ["The zone's boundary is listed only where a wave doubles the cell. The softest mode there has 59% of its kinetic energy on Hg, 31% on Te and 11% on Cd. Hg moves furthest."]}, "run_times": {"this_property": ["r²SCAN+rVV10 single point, 87 runs: from 19 s (12 atoms, 128 k-points) to 81 s (24 atoms, 64 k-points) on 16 vCPUs, summing to 78 min.", "r²SCAN DFPT permittivity and Born charges with their ground state (12 atoms, 90 k-points, further k-points of its own for the field's response): 2.2 min on 16 vCPUs (AMD EPYC).", "phonopy, phonon spectrum and thermal properties from given force constants (12 atoms): 3 s on 4 vCPUs (AMD EPYC).", "phonopy, phonon density of states from given force constants (12 atoms): 2 s on 4 vCPUs (AMD EPYC).", "phonopy, phonon dispersion from given force constants (12 atoms): 2 s on 4 vCPUs (AMD EPYC).", "Together these used 21 vCPU-hours."]}}